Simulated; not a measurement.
{"formula": "GaAl3P4", "space_group": "P-43m", "property": "point defect", "of": {"defect": "interstitial P"}, "method": {"name": "r²SCAN supercell at one k-point, searched from several starting structures in PBEsol, corrected for its size, and set against HSE06's band edges, with the energies of the states that are stable or nearly so from a larger supercell of 96 atoms", "program": "VASP 6.6.1, with our DFT code for the band edges and the permittivity, and pydefect 0.10.1 for the correction", "known_error": "This sort of defect wasn't checked systematically, but donors' levels deeper than 0.1 eV were 0.4 eV from measured ones on average, and anion vacancies' 0.6 eV; formation energies were 0.5 eV off for Schottky and Frenkel pairs, nearly all in halides, and a like calculation of neutral oxygen vacancies was 0.8 eV off; those tests had no larger supercell."}, "notes": ["The remaining notes are on the crystal's structure and ground state.", "The gap in r²SCAN is typically 20 to 30% too narrow, by our tests."], "caution": "Some of these results are doubtful; see the notes after them.", "values": {"host_band_gap_eV": 2.31, "stable_charges": [3, 1, 0, -1], "transition_levels": [{"charges": "+3/+1", "above_valence_band_eV": 0.15, "below_conduction_band_eV": 2.16}, {"charges": "+1/0", "above_valence_band_eV": 1.26, "below_conduction_band_eV": 1.05}, {"charges": "0/-1", "above_valence_band_eV": 1.33, "below_conduction_band_eV": 0.98}], "formation_energy_with_fermi_level_at_valence_band_top_eV": {"+3": 2.18, "+2": 2.48, "+1": 2.48, "0": 3.75, "-1": 5.08}, "formation_energy_with_fermi_level_in_mid_gap_eV": 3.64, "growth_for_these_energies": {"favours_the_defect": "most", "chemical_potentials_from_elements_at_0_K_eV": {"P": 0.0}, "in_equilibrium_with": ["elemental P"]}, "opposite_growth": {"chemical_potentials_from_elements_at_0_K_eV": {"P": -1.05}, "in_equilibrium_with": ["elemental Ga", "solid AlP from the Materials Project"], "adds_to_formation_energy_eV": 1.05}, "unpaired_electrons": {"+3": 0, "+1": 0, "0": 1, "-1": 0}, "capture_of_a_carrier": {"charge_before": 0, "captures": "hole", "zero_phonon_line_eV": 1.26, "relaxation_energy_eV": 0.82, "mean_phonon_energy_meV": 17, "huang_rhys_factor": 48.8, "classical_barrier_to_nonradiative_capture_eV": 0.06, "emission_peak_if_radiative_eV": null, "emission_width_at_300_K_eV": null}}, "structure": {"cell": {"a": 5.474}, "sites": [["Ga", "1a", 0, 0, 0], ["Al", "3c", 0, 0.5, 0.5], ["P", "4e", 0.2502, 0.2502, 0.2502]], "relaxed_in": "r²SCAN", "starting_structure": "an ordered model of a disordered alloy, made by putting other elements into a structure from the Materials Project or the Crystallography Open Database and relaxing it with the learned potential PET-OMat"}, "ground_state": {"method": "r²SCAN", "program": "our DFT code", "energy_above_hull_meV_per_atom": 3, "magnetic_order": "none"}, "notes_on_the_results": {"notes": ["Charges from +3 to −3 were calculated, in a supercell of 48 atoms whose images lie 9.5 Å apart. There, at one mean-value k-point, away from Γ, VASP relaxed 37 defect structures with PBEsol, and then, with r²SCAN, the best at each charge that the defect held. A relaxation stops, often at its first step in the second functional, once it is predicted to gain under 4 meV more in the first or 8 meV in the second, and that gain is counted. One that runs out of steps may have up to 50 meV left. The size correction (after Kumagai and Oba) uses a static permittivity of 10.0.", "Aligned by the mean electrostatic potential, HSE06's valence-band top lies 0.30 eV below r²SCAN's, and its conduction-band bottom 0.07 eV above r²SCAN's, whose gap is 1.94 eV with the supercell's settings. Unless it is said below, a deep level stays put while those edges move, so its depth changes by that edge's shift.", "With r²SCAN, VASP also relaxed the states that are stable or nearly so in a larger supercell, of 96 atoms whose images lie 13.4 Å apart, and corrected them likewise. That changed their energies by −0.07 eV at +3, +0.02 eV at +2, +0.04 eV at +1, +0.16 eV at 0, +0.17 eV at 0 with the hole trapped and +0.16 eV at −1. The results include those changes, while the structures, the relaxation that follows a capture and any other state's energy are the first cell's. Counting from the valence-band top, the first cell alone gave (+3/+1) at 0.10 eV; (+1/0) at 1.14 eV; (0/−1) at 1.33 eV. A still larger cell might move (+1/0) by up to as much again, either way.", "The level (+3/+1) takes more than one electron at once (negative U), and there the charge +2 lies 0.15 eV higher.", "At a charge of −1, it has 1 P at 2.18 Å and 3 Al at 2.24 to 2.43 Å, and one P atom has moved 1.1 Å away from it. At a charge of 0, with one unpaired electron and 65% of the atoms' spin on two P, it has 1 P at 2.11 Å and 3 Al at 2.28 to 2.51 Å, and one P atom has moved 1.1 Å away from it. At a charge of +1, it has 2 P at 2.21 Å and 1 Al at 2.22 Å, and one Al atom has moved 0.9 Å away from it. At a charge of +3, it has 4 P at 2.33 to 2.36 Å.", "These energies put the crystal 3 meV per atom above its competing phases of other formulas, which is within the functional's error, so it is taken as level with them, which narrows the chemical potentials' range or fixes them.", "At a charge of 0 the defect can capture a hole from the valence-band top, which frees 1.26 eV. The atoms then move, by 10.9 amu^½ Å in mass-weighted distance, and give 0.82 eV to phonons, so the emission peaks at 0.44 eV. Of that relaxation, 0.05 eV is the correction for the cell's size, mostly for the ions' polarisation beyond it. The motion and its forces are only those within the cell. By the forces that set off that motion, the phonons' mean energy is 17 meV, and so the Huang–Rhys factor is 49. That makes the band 0.28 eV wide at half its height in the cold, and 0.49 eV at 300 K. The two states' parabolas cross 0.06 eV up, which is the classical barrier to capture without light. Any error in HSE06's gap passes into these energies. Stiff modes rule the phonons' mean energy, so the Huang–Rhys factor is a lower bound. By these energies so much of what the capture frees goes to phonons that it would hardly give light, so its peak and width are only for information. In our tests in GaN, this method's emission peaks were 0.15 to 0.9 eV too low.", "That near the valence-band top, and at so high a charge, (+3/+1) may not lie in the gap at all, given the error of the correction for the cell's size.", "With the Fermi level at the valence-band top, the formation energy is 9.25 eV at a charge of −2 and 11.73 eV at −3. By these runs those charges are never stable, and in a larger cell the defect may not keep them.", "The size correction reaches 2.1 eV in the first supercell, so the energy at a charge of +3 is less sure. The level (+3/+1) lies inside r²SCAN's own valence band, and would leave the gap if it moved with that edge to HSE06's. The charge 0 is stable by only 0.04 eV, which is within this method's error, so it may not be stable at all. Each charge's spin was chosen in PBEsol, at a k-point that splits degenerate levels, so a higher one may be the true one. Only its likeliest places were calculated, so a lower one may have been missed. Only the nearest neighbours are listed, so longer bonds may be left out."]}, "run_times": {"this_property": ["Our DFT code, r²SCAN single point (8 atoms, 54 k-points): 3 s on 4 vCPUs (AMD EPYC 9R45).", "Our DFT code, HSE06 single point with band energies (8 atoms, 54 k-points, bands at 1 k-point): 11 s on 16 vCPUs (AMD EPYC).", "Our DFT code, r²SCAN single point with band energies (8 atoms, 108 k-points, bands at 4 k-points): 4 s on 4 vCPUs (AMD EPYC).", "Our DFT code, r²SCAN DFPT Γ-point phonons, permittivity and Born charges with their ground state (8 atoms, 5×5×5 k-mesh, 5×5×5 k-mesh for the density and further k-points of its own for the field's response): 39 s on 4 vCPUs (Intel Xeon 6975P-C).", "pydefect, finite-size charge corrections, 53 runs: 1 to 3 s each on 4 vCPUs, summing to 1.9 min.", "Its runs, timed or not, include those on the perfect crystal, and any on an element, but not those behind its hull of competing phases."]}}